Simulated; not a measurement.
{"formula": "In4Sn4Bi", "space_group": "I4/mmm", "property": "plasma frequency and Fermi velocity", "method": {"name": "r²SCAN", "program": "The DFT code and BoltzTraP2 26.3.1", "known_error": "In our tests on 28 metals, its plasma frequencies missed the measured ones by 13% in the median and were mostly too high, most of all in the magnets Fe and FeSn, at 1.7 and 2.6 times the measured."}, "notes": ["BoltzTraP2 interpolated the bands from 1595 irreducible k-points. The sums over the Fermi surface are at 300 K, without spin–orbit coupling. The plasma frequency is Drude's, unscreened. All electrons are taken to have one mean free path λ, which isn't calculated. Correlations that make electrons heavier are left out.", "The remaining notes are on the crystal's structure and ground state.", "r²SCAN puts grey tin, the reference for Sn, about 0.1 eV per atom too far below white tin, the metal (against the real difference in Mehl et al., arXiv:2010.07168). So a metal's formation energy can be about 0.1 eV too high for each Sn atom, as our fit to measured intermetallics also finds, with a wide scatter. That changes its energy above the hull only where elemental Sn is a competing phase."], "structure": {"cell": {"a": 9.958, "c": 5.001}, "sites": [["In", "8i", 0.3362, 0, 0], ["Sn", "8h", 0.3314, 0.3314, 0], ["Bi", "2a", 0, 0, 0]], "relaxed_in": "r²SCAN", "starting_structure": "a calculated one from the Alexandria database"}, "values": {"plasma_frequency_eV": 7.6, "rms_fermi_velocity_1e5_m_per_s": 11.6, "resistivity_times_mean_free_path_1e-16_ohm_m2": 10.5, "lowest_plasma_frequency_eV": 7.53, "highest_plasma_frequency_eV": 7.63, "resistivity_times_mean_free_path_along_best_axis_1e-16_ohm_m2": 10.2, "resistivity_times_mean_free_path_along_worst_axis_1e-16_ohm_m2": 10.7}, "ground_state": {"method": "r²SCAN", "program": "dft", "energy_above_hull_meV_per_atom": 147, "magnetic_order": "none"}, "notes_on_the_results": {"notes": ["The plasma frequency is 7.63 eV in the ab plane and 7.53 along c, with a root mean square of 7.60. On their own k-mesh, these sums have 0.45 states per eV and atom at the Fermi level.", "The resistivity times λ is 10.7 × 10⁻¹⁶ Ω m² in the ab plane and 10.2 along c, with a harmonic mean of 10.5."]}, "run_times": {"this_property": ["r²SCAN single point with band energies (9 atoms, 180 k-points, bands at 42 k-points): 16 s on 4 vCPUs (AMD EPYC).", "r²SCAN single point with band energies, 8 runs (9 atoms, 180 k-points): from 12 s (bands at 110 k-points) to 41 s (bands at 1,595 k-points) on 16 vCPUs, summing to 3.1 min.", "BoltzTraP2, band interpolation and Boltzmann transport, 5 runs (9 atoms, 8 bands): from 18 s (42 irreducible k-points) to 39 s (1,595 irreducible k-points) on 4 vCPUs (AMD EPYC), summing to 2.0 min.", "Together these used 58 vCPU-minutes."]}}